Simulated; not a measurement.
{"formula": "SbAs2Se6", "space_group": "C2/c", "property": "electric field gradients and quadrupole couplings", "method": {"name": "r²SCAN+rVV10", "program": "dft", "known_error": "In our tests on 74 crystals, 83 quadrupole couplings of various elements lay typically 10% from the measured ones, and within 25% four times in five, though small ones can be far off."}, "notes": ["The gradients are for atoms at rest. Vzz is the tensor's principal value of largest size. A coupling is the size of eQVzz/h, for the isotope's tabulated quadrupole moment Q (Stone, IAEA, INDC(NDS)-0833, 2021). A site's number counts its element's sites in the structure's order.", "Spin–orbit coupling is left out, which can move the gradients at and beside Sb. In our tests it moved some heavy elements' by next to nothing, and Bi's in Bi₂Se₃ by over half."], "caution": "Some of these results are doubtful; see the notes after them.", "structure": {"cell": {"a": 13.82, "b": 10.721, "c": 7.001, "beta": 118.49}, "sites": [["Sb", "4e", 0, 0.0921, 0.25], ["As", "8f", 0.2069, 0.4232, 0.3963], ["Se", "8f", 0.0698, 0.4274, 0.6009], ["Se", "8f", 0.1339, 0.1008, 0.7018], ["Se", "8f", 0.1504, 0.2315, 0.1964]], "relaxed_in": "r²SCAN+rVV10", "starting_structure": "a calculated one from the Alexandria database"}, "values": {"sites": {"Sb": {"Vzz_1e21_V_per_m2": -1.33, "asymmetry": 0.47, "isotope": "121Sb", "quadrupole_coupling_size_MHz": 17.4, "highest_NQR_line_MHz": 5.03}, "As": {"Vzz_1e21_V_per_m2": -9.04, "asymmetry": 0.17, "Vzz_axis": "at 19° to its shortest bond (to Se)", "isotope": "75As", "quadrupole_coupling_size_MHz": 68.0, "highest_NQR_line_MHz": 34.2}, "Se1": {"Vzz_1e21_V_per_m2": 38.0, "asymmetry": 0.8}, "Se2": {"Vzz_1e21_V_per_m2": -18.4, "asymmetry": 0.84}, "Se3": {"Vzz_1e21_V_per_m2": -29.9, "asymmetry": 0.83}}}, "ground_state": {"method": "r²SCAN+rVV10", "program": "dft", "energy_above_hull_meV_per_atom": 111, "magnetic_order": "none"}, "notes_on_the_results": {"notes": ["By Löwdin's projections, As's p orbital along the axis of Vzz holds 0.98 electrons, and the two across it 0.91 each on average. These counts move charge from anions to cations, so they compare only between sites with like neighbours, and to about 0.03 electron. In our tests an imbalance of under 0.2 electron followed the gradient poorly.", "At Sb, Se1, Se2 and Se3, a coarser mesh of k-points may change the gradient by up to a quarter, or by 0.04 × 10²¹ V/m² where it is small.", "Where the asymmetry is near 1, Vzz's sign and axis say little."]}, "run_times": {"this_property": ["r²SCAN+rVV10 single point with electric field gradients, 2 runs (18 atoms): 25 s (196 k-points) and 40 s (441 k-points) on 16 vCPUs (AMD EPYC).", "r²SCAN+rVV10 single point (18 atoms, 196 k-points): 38 s on 16 vCPUs (AMD EPYC).", "Together these used 27 vCPU-minutes."]}}